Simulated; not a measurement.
{"formula": "Y2BC", "space_group": "C2/m", "property": "electric field gradients and quadrupole couplings", "method": {"name": "r²SCAN+rVV10", "program": "dft", "known_error": "In our tests on 74 crystals, 83 quadrupole couplings of various elements lay typically 10% from the measured ones, and within 25% four times in five, though small ones can be far off."}, "notes": ["The gradients are for atoms at rest. Vzz is the tensor's principal value of largest size. A coupling is the size of eQVzz/h, for the isotope's tabulated quadrupole moment Q (Stone, IAEA, INDC(NDS)-0833, 2021). A site's number counts its element's sites in the structure's order."], "caution": "Some of these results are doubtful; see the notes after them.", "structure": {"cell": {"a": 12.222, "b": 3.525, "c": 9.186, "beta": 130.09}, "sites": [["Y", "4i", 0.0628, 0, 0.3601], ["Y", "4i", 0.2993, 0, 0.8875], ["B", "4i", 0.4192, 0, 0.3905], ["C", "4i", 0.3739, 0, 0.1954]], "relaxed_in": "r²SCAN+rVV10", "starting_structure": "a guess, made by putting other elements into another crystal's structure, and relaxing or resizing it with learned potentials"}, "values": {"sites": {"Y1": {"Vzz_1e21_V_per_m2": -2.52, "asymmetry": 0.56}, "Y2": {"Vzz_1e21_V_per_m2": -5.13, "asymmetry": 0.86}, "B": {"Vzz_1e21_V_per_m2": -1.92, "asymmetry": 0.07, "Vzz_axis": "towards a neighbouring C", "isotope": "11B", "quadrupole_coupling_size_MHz": 1.89, "highest_NQR_line_MHz": 0.945}, "C": {"Vzz_1e21_V_per_m2": -2.14, "asymmetry": 0.01}}}, "ground_state": {"method": "r²SCAN+rVV10", "program": "dft", "energy_above_hull_meV_per_atom": 9, "magnetic_order": "none", "kind_of_order_is_decided_in_this_method": false}, "notes_on_the_results": {"notes": ["By Löwdin's projections, B's p orbital along the axis of Vzz holds 0.90 electrons, and the two across it 0.84 each on average. These counts move charge from anions to cations, so they compare only between sites with like neighbours, and to about 0.03 electron. In our tests an imbalance of under 0.2 electron followed the gradient poorly.", "At Y1, Y2 and C, a coarser mesh of k-points may change the gradient by up to a quarter, or by 0.04 × 10²¹ V/m² where it is small.", "Where the asymmetry is near 1, Vzz's sign and axis say little.", "The remaining notes are on the crystal's structure and ground state.", "The magnetic order is undecided, since the lowest states are too close to rank with confidence."]}, "run_times": {"this_property": ["r²SCAN+rVV10 single point with electric field gradients, 2 runs (8 atoms): 14 s (1,296 k-points) and 22 s (2,700 k-points) on 16 vCPUs (AMD EPYC).", "r²SCAN+rVV10 single point (8 atoms, 648 k-points): 9 s on 16 vCPUs (AMD EPYC).", "Together these used 12 vCPU-minutes."]}}